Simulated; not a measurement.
{"formula": "BaSrBiAt", "space_group": "R3m", "property": "effective masses", "method": {"name": "r²SCAN+rVV10 without spin–orbit coupling or phonons, as the bare bands' conductivity masses, averaged over each edge's carriers at 300 K", "program": "The DFT code and BoltzTraP2 26.3.1", "known_error": "Without spin–orbit coupling, masses in compounds of Tl, Pb, Bi, Po or At can be far off, and in our tests on two lead chalcogenides were about four times the measured ones or more."}, "notes": ["A carrier's mass is the harmonic mean over directions.", "The distance to the next band is the least at one k-point, among the states within 0.1 eV of the edge.", "Spin–orbit coupling on its heavy atoms can change the masses markedly.", "Spin–orbit coupling splits a degenerate valence top, and can make the holes' density-of-states mass lighter.", "Coordinates of k are in the reciprocal axes of the conventional cell.", "The remaining notes are on the crystal's structure and ground state.", "Nearly all the compounds of At from which the hull is built are copies of like elements' compounds, so a missing competing phase is likelier than usual.", "Spin–orbit coupling, left out unless a result names it, is strong in At. In our r²SCAN tests it raised four astatides' formation energies by 0.2 eV per At atom, lowered KAtF₄'s by as much, and narrowed the astatides' gaps by up to 0.9 eV.", "The ground state's two gaps alone don't show whether spin–orbit coupling has inverted the bands.", "Without spin–orbit coupling, the gap in r²SCAN+rVV10 of a compound of Pb, Bi or Po can be far wider than the real one, as it is in PbTe and Bi₂Te₃.", "With spin–orbit coupling a gap in r²SCAN+rVV10 is usually too narrow, unless the bands are inverted, so it needn't be nearer the real one than the gap without."], "caution": "Some of these results are doubtful; see the notes after them.", "values": {"electron_mass_mₑ": 0.38, "electron_masses_by_direction_mₑ": {"in the ab plane": 0.38, "along c": 0.39}, "electron_density_of_states_mass_mₑ": 1.0, "effective_density_of_conduction_states_at_300_K_per_cm3": 2.6e+19, "conduction_bottom_at": "zone-boundary point k = (0, 0.5, 1)", "distance_to_the_next_conduction_band_eV": 1.26, "hole_mass_mₑ": 1.6, "hole_masses_by_direction_mₑ": {"in the ab plane": 1.5, "along c": 2.0}, "hole_density_of_states_mass_mₑ": 2.5, "effective_density_of_valence_states_at_300_K_per_cm3": 9.7e+19, "valence_top_at": "Γ", "distance_to_the_next_valence_band_eV": 0.0}, "structure": {"cell": {"a": 5.023, "c": 24.458}, "sites": [["Ba", "3a", 0, 0, 0], ["Sr", "3a", 0, 0, 0.4756], ["Bi", "3a", 0, 0, 0.7423], ["At", "3a", 0, 0, 0.2344]], "relaxed_in": "r²SCAN+rVV10", "starting_structure": "a guess, made by putting other elements into another crystal's structure, with its cell estimated from like compounds, by learned potentials and a fit to DFT's volumes"}, "ground_state": {"method": "r²SCAN+rVV10", "program": "dft", "energy_above_hull_meV_per_atom": 7, "magnetic_order": "none"}, "notes_on_the_results": {"notes": ["Two bands meet at the valence top, to within 5 meV.", "HSE06 puts the conduction bottom at Γ, so the electrons' masses may differ from these.", "Spin–orbit coupling may invert these bands, which would make these masses false."]}, "run_times": {"this_property": ["r²SCAN+rVV10 single point with band energies, 2 runs (4 atoms, 64 k-points): 34 s (bands at 35 k-points) and 70 s (bands at 198 k-points) on 4 vCPUs (Intel Xeon).", "r²SCAN+rVV10 single point with band energies, 4 runs (4 atoms, 64 k-points): from 12 s (bands at 255 k-points) to 30 s (bands at 320 k-points) on 16 vCPUs, summing to 93 s.", "BoltzTraP2, band interpolation and Boltzmann transport (4 atoms, 3 bands, 704 irreducible k-points): 18 s on 4 vCPUs (AMD EPYC).", "Together these used 33 vCPU-minutes."]}}